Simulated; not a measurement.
{"formula": "TiCu", "space_group": "P4/nmm", "property": "vacancy", "of": {"defect": "Ti vacancy", "ends_as": "Cu on Ti's site beside a vacancy of Cu", "charge": 0}, "method": {"name": "r²SCAN supercell, relaxed in a fixed cell", "program": "dft", "known_error": "In 25 pure metals the vacancy's energy was 0.3 eV from the measured one on average and up to 1.1 eV off; no alloy or metallic compound was checked, and of magnetic compounds only two oxides, whose O vacancies were 0.3 and 0.9 eV too high."}, "notes": ["It is in a supercell of 64 atoms that repeats every 10.6 Å.", "In the compound the chemical potential of Ti is at most its element's, and wherever it is lower, the vacancy costs less by as much."], "caution": "Some of these results are doubtful; see the notes after them.", "values": {"formation_energy_with_its_atom_put_in_its_element_eV": 2.43, "the_same_with_no_atom_moved_eV": 3.14, "element_as": "ω-Ti (space group P6/mmm, lower in r²SCAN than its usual form)", "change_of_net_moment_muB": null}, "structure": {"origin_choice": 2, "cell": {"a": 3.1, "c": 5.868}, "sites": [["Ti", "2c", 0.25, 0.25, 0.1459], ["Cu", "2c", 0.25, 0.25, 0.6092]], "relaxed_in": "r²SCAN", "starting_structure": "a measured one from the Crystallography Open Database"}, "ground_state": {"method": "r²SCAN", "program": "dft", "energy_above_hull_meV_per_atom": 0, "magnetic_order": "none"}, "notes_on_the_results": {"notes": ["Relaxing moves the nearest atoms: 5 Cu by 0.03 to 2.50 Å inwards; 8 Ti by between 0.09 Å inwards and 0.08 Å outwards. One Cu atom moves into the empty site and leaves its own, so the defect is an antisite beside a vacancy of Cu. The distances that shorten by 0.4 Å or more, to under 3.6 Å, are 2 Cu–Ti from 4.42 to 2.68 Å, 1 Cu–Ti from 3.15 to 2.75 Å, 1 Cu–Ti from 5.40 to 2.75 Å, 1 Cu–Cu from 4.38 to 2.57 Å, 2 Cu–Cu from 3.10 to 2.66 Å, 2 Cu–Ti from 5.11 to 3.16 Å and 1 more, which may include new bonds.", "A learned potential (PET-OMat) gave DFT its first guess. It also pushed the atoms around this vacancy to look for other minima, and the lowest that it reached in that way led DFT to the form that counts. Such a search can miss a still lower one. Also relaxed: the same site from its first guess, 0.56 eV higher (its largest move is Cu's 0.18 Å).", "It came out with a moment of 1.9 μB, which isn't settled, since r²SCAN gives false moments to some non-magnetic metals.", "The remaining notes are on the crystal's structure and ground state.", "Learned potentials relaxed some other structures of this formula and put them higher, and DFT didn't calculate them, so one may still be lower."]}, "run_times": {"this_property": ["The learned potential PET-OMat, relaxations of a supercell with a vacancy (63 atoms, 1 defect position): 28 s on 16 vCPUs (Intel Xeon).", "r²SCAN relaxation in a fixed cell, 5 runs (3×3×3 k-mesh, 4 steps): from 7.4 min to 31 min (both of those: 63 atoms, spin-polarised) on 16 vCPUs, summing to 70 min.", "r²SCAN single point, 5 runs (63 atoms, 3×3×3 k-mesh, spin-polarised): 6.2 to 13 min each on 16 vCPUs, summing to 41 min.", "r²SCAN single point, 2 runs (4 atoms): 4 s (432 k-points) and 14 s (3,072 k-points) on 4 vCPUs (AMD EPYC).", "r²SCAN single point (63 atoms, 192 k-points, spin-polarised): 49 min on 32 vCPUs (AMD EPYC).", "Together these used 56 vCPU-hours.", "Its runs, timed or not, include those on the perfect crystal, but not any shared ones behind its element's energy."]}}